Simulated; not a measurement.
{"formula": "Rb2In2B2P4O16(OH)2", "space_group": "P-1", "property": "electric field gradients and quadrupole couplings", "method": {"name": "r²SCAN", "program": "dft", "known_error": "In our tests on 74 crystals, 83 quadrupole couplings of various elements lay typically 10% from the measured ones, and within 25% four times in five, though small ones can be far off."}, "notes": ["The gradients are for atoms at rest. Vzz is the tensor's principal value of largest size. A coupling is the size of eQVzz/h, for the isotope's tabulated quadrupole moment Q (Stone, IAEA, INDC(NDS)-0833, 2021). A site's number counts its element's sites in the structure's order.", "Spin–orbit coupling is left out, which can move the gradients at and beside In. In our tests it moved some heavy elements' by next to nothing, and Bi's in Bi₂Se₃ by over half.", "Our tests had no ²H. Where water or a CH₃, NH₃ or NH₄ group turns, a measured coupling is an average, and can be far smaller.", "The remaining notes are on the crystal's structure and ground state.", "The gap in r²SCAN is typically 20 to 30% too narrow, by our tests."], "caution": "Some of these results are doubtful; see the notes after them.", "structure": {"cell": {"a": 5.342, "b": 8.405, "c": 8.461, "alpha": 87.72, "beta": 80.11, "gamma": 86.92}, "sites": [["Rb", "2i", 0.2232, 0.3288, 0.1173], ["In", "2i", 0.2192, 0.8116, 0.2055], ["H", "2i", 0.0961, 0.8771, 0.5284], ["B", "2i", 0.3912, 0.7278, 0.5632], ["P", "2i", 0.284, 0.9345, 0.8092], ["P", "2i", 0.3087, 0.4186, 0.6943], ["O", "2i", 0.0363, 0.9844, 0.7453], ["O", "2i", 0.0633, 0.3602, 0.7906], ["O", "2i", 0.2197, 0.808, 0.4628], ["O", "2i", 0.2248, 0.818, 0.9532], ["O", "2i", 0.2508, 0.5979, 0.6566], ["O", "2i", 0.3729, 0.3304, 0.5334], ["O", "2i", 0.4264, 0.075, 0.8469], ["O", "2i", 0.4617, 0.841, 0.6728], ["O", "2i", 0.4697, 0.5991, 0.2132]], "relaxed_in": "r²SCAN", "starting_structure": "a measured one from the Crystallography Open Database"}, "values": {"sites": {"Rb": {"Vzz_1e21_V_per_m2": -2.66, "asymmetry": 0.99, "isotope": "87Rb", "quadrupole_coupling_size_MHz": 8.59, "highest_NQR_line_MHz": 4.95}, "In": {"Vzz_1e21_V_per_m2": 2.28, "asymmetry": 0.61, "Vzz_axis": "at 56° to its shortest bond (to O)", "isotope": "115In", "quadrupole_coupling_size_MHz": 42.5, "highest_NQR_line_MHz": 6.86}, "H": {"Vzz_1e21_V_per_m2": 3.98, "asymmetry": 0.13, "isotope": "2H", "quadrupole_coupling_size_MHz": 0.275, "highest_NQR_line_MHz": 0.215}, "B": {"Vzz_1e21_V_per_m2": 0.28, "asymmetry": 0.3, "isotope": "11B", "quadrupole_coupling_size_MHz": 0.271, "highest_NQR_line_MHz": 0.138}, "P1": {"Vzz_1e21_V_per_m2": 2.63, "asymmetry": 0.35}, "P2": {"Vzz_1e21_V_per_m2": -2.64, "asymmetry": 0.93}, "O1": {"Vzz_1e21_V_per_m2": 9.51, "asymmetry": 0.53, "isotope": "17O", "quadrupole_coupling_size_MHz": 5.89, "highest_NQR_line_MHz": 1.68}, "O2": {"Vzz_1e21_V_per_m2": 10.2, "asymmetry": 0.37, "isotope": "17O", "quadrupole_coupling_size_MHz": 6.33, "highest_NQR_line_MHz": 1.85}, "O3": {"Vzz_1e21_V_per_m2": -14.4, "asymmetry": 0.65, "isotope": "17O", "quadrupole_coupling_size_MHz": 8.9, "highest_NQR_line_MHz": 2.5}, "O4": {"Vzz_1e21_V_per_m2": 10.2, "asymmetry": 0.23, "isotope": "17O", "quadrupole_coupling_size_MHz": 6.3, "highest_NQR_line_MHz": 1.87}, "O5": {"Vzz_1e21_V_per_m2": 12.4, "asymmetry": 0.35, "isotope": "17O", "quadrupole_coupling_size_MHz": 7.65, "highest_NQR_line_MHz": 2.24}, "O6": {"Vzz_1e21_V_per_m2": 12.2, "asymmetry": 0.35, "isotope": "17O", "quadrupole_coupling_size_MHz": 7.57, "highest_NQR_line_MHz": 2.22}, "O7": {"Vzz_1e21_V_per_m2": 10.2, "asymmetry": 0.35, "isotope": "17O", "quadrupole_coupling_size_MHz": 6.3, "highest_NQR_line_MHz": 1.85}, "O8": {"Vzz_1e21_V_per_m2": 11.7, "asymmetry": 0.55, "isotope": "17O", "quadrupole_coupling_size_MHz": 7.27, "highest_NQR_line_MHz": 2.07}, "O9": {"Vzz_1e21_V_per_m2": 9.17, "asymmetry": 0.37, "isotope": "17O", "quadrupole_coupling_size_MHz": 5.68, "highest_NQR_line_MHz": 1.66}}}, "ground_state": {"method": "r²SCAN", "program": "dft", "energy_above_hull_meV_per_atom": 0, "magnetic_order": "none"}, "notes_on_the_results": {"notes": ["By Löwdin's projections, In's p orbital along the axis of Vzz holds 0.37 electrons, and the two across it 0.37 each on average. These counts move charge from anions to cations, so they compare only between sites with like neighbours, and to about 0.03 electron. In our tests an imbalance of under 0.2 electron followed the gradient poorly.", "Where the asymmetry is near 1, Vzz's sign and axis say little."]}, "run_times": {"this_property": ["r²SCAN single point with electric field gradients (30 atoms, 112 k-points): 17 s on 16 vCPUs (AMD EPYC).", "r²SCAN single point (30 atoms, 112 k-points): 21 s on 16 vCPUs (AMD EPYC).", "Together these used 10 vCPU-minutes."]}}